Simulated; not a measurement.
{"formula": "C13H14Cl2N2O2RuS", "space_group": "P-1", "property": "band gap", "method": {"name": "HSE06, without phonons or spin–orbit coupling, but for the values that name the coupling", "program": "dft", "known_error": ""}, "notes": ["If this gap lies between the filled and the empty d levels of Ru, excitations within that shell can absorb light far below it.", "Coordinates of k are in the reciprocal axes of the conventional cell."], "values": {"band_gap_eV": 3.31, "gap_type": "indirect, but nearly direct", "valence_top_at": "zone-boundary point k = (0.5, −0.5, 0)", "conduction_bottom_at": "zone-boundary point k = (0.5, 0, −0.5)", "least_direct_gap_eV": 3.33, "least_direct_gap_at": "zone-boundary point k = (0.5, −0.5, 0)", "band_gap_with_spin_orbit_eV": 3.3}, "structure": {"cell": {"a": 8.443, "b": 8.888, "c": 11.766, "alpha": 98.97, "beta": 95.79, "gamma": 114.81}, "sites": [["N", "2i", 0.0216, 0.2384, 0.2372], ["N", "2i", 0.318, 0.8427, 0.8836], ["H", "2i", -0.0249, 0.8598, 0.3774], ["H", "2i", 0.0092, 0.6848, 0.4138], ["H", "2i", 0.0489, 0.4703, 0.3212], ["H", "2i", 0.0552, 0.4204, 0.9822], ["H", "2i", 0.1209, 0.7925, 0.3075], ["H", "2i", 0.1643, 0.8802, 0.0838], ["H", "2i", 0.174, 0.1542, 0.4464], ["H", "2i", 0.3366, 0.1385, 0.147], ["H", "2i", 0.3721, 0.62, 0.3151], ["H", "2i", 0.3653, 0.5096, 0.9546], ["H", "2i", 0.3713, 0.1569, 0.3964], ["H", "2i", 0.3825, 0.2401, 0.5461], ["H", "2i", 0.4605, 0.2967, 0.8665], ["H", "2i", 0.5202, 0.4457, 0.2306], ["Ru", "2i", 0.2469, 0.8912, 0.7592], ["C", "2i", 0.0272, 0.8425, 0.0928], ["C", "2i", 0.0258, 0.0371, 0.8564], ["C", "2i", 0.0692, 0.8062, 0.3877], ["C", "2i", 0.0962, 0.1419, 0.1873], ["C", "2i", 0.0953, 0.3268, 0.9424], ["C", "2i", 0.1194, 0.4047, 0.2819], ["C", "2i", 0.2031, 0.0866, 0.8425], ["C", "2i", 0.2768, 0.2164, 0.1839], ["C", "2i", 0.2702, 0.3768, 0.9273], ["C", "2i", 0.2988, 0.4847, 0.2796], ["C", "2i", 0.2977, 0.1449, 0.4682], ["C", "2i", 0.3241, 0.2571, 0.878], ["C", "2i", 0.3789, 0.3883, 0.2306], ["O", "2i", 0.159, 0.9479, 0.6093], ["O", "2i", 0.3746, 0.807, 0.9634], ["S", "2i", 0.2531, 0.9435, 0.5018], ["Cl", "2i", 0.2557, 0.6484, 0.6237], ["Cl", "2i", 0.4575, 0.9282, 0.2602]], "relaxed_in": "r²SCAN+rVV10", "starting_structure": "a measured one from the Crystallography Open Database"}, "ground_state": {"method": "r²SCAN+rVV10", "program": "dft", "energy_above_hull_meV_per_atom": 301, "band_gap_eV": 2.2, "magnetic_order": "none"}, "notes_on_the_results": {"notes": ["The gap with spin–orbit coupling is HSE06's, less the 0.01 eV that the coupling takes from the gap in r²SCAN on this structure."]}, "run_times": {"this_property": ["HSE06 single point with band energies (70 atoms, 12 k-points, bands at 7 k-points): 67 s on 32 vCPUs (Intel Xeon).", "r²SCAN single point, 2 runs (70 atoms): 18 s (18 k-points) and 35 s (60 k-points) on 16 vCPUs (Intel Xeon).", "r²SCAN single point with band energies, 2 runs (70 atoms, 18 k-points): 45 s (bands at 45 k-points) and 1.7 min (bands at 96 k-points) on 16 vCPUs (Intel Xeon).", "r²SCAN+SOC single point with band energies (70 atoms, 18 k-points, with a search for the band edges over many further k-points): 47 s on 16 vCPUs (Intel Xeon).", "Together these used 1.7 vCPU-hours.", "Of these, the runs added for a study of the band edges with spin–orbit coupling (methods run: r²SCAN, r²SCAN+SOC) used 66 vCPU-minutes.", "A calculation may also rest on runs that weren't added for it."]}}